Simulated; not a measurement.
{"formula": "AgSeS", "space_group": "P2/m", "property": "electric field gradients and quadrupole couplings", "method": {"name": "r²SCAN", "program": "dft", "known_error": "In our tests on 74 crystals, 83 quadrupole couplings of various elements lay typically 10% from the measured ones, and within 25% four times in five, though small ones can be far off."}, "notes": ["The gradients are for atoms at rest. Vzz is the tensor's principal value of largest size. A coupling is the size of eQVzz/h, for the isotope's tabulated quadrupole moment Q (Stone, IAEA, INDC(NDS)-0833, 2021). A site's number counts its element's sites in the structure's order."], "caution": "Some of these results are doubtful; see the notes after them.", "values": {"sites": {"Ag1": {"Vzz_1e21_V_per_m2": -0.71, "asymmetry": 0.04}, "Ag2": {"Vzz_1e21_V_per_m2": 3.04, "asymmetry": 0.63}, "Se": {"Vzz_1e21_V_per_m2": 38.4, "asymmetry": 0.18}, "S": {"Vzz_1e21_V_per_m2": 18.0, "asymmetry": 0.1, "Vzz_axis": "towards a neighbouring S", "isotope": "33S", "quadrupole_coupling_size_MHz": 30.1, "highest_NQR_line_MHz": 15.1}}}, "structure": {"cell": {"a": 5.111, "b": 3.974, "c": 6.481, "beta": 90.75}, "sites": [["Ag", "1a", 0, 0, 0], ["Ag", "1h", 0.5, 0.5, 0.5], ["Se", "2m", 0.1768, 0, 0.611], ["S", "2n", 0.342, 0.5, 0.0918]], "relaxed_in": "r²SCAN", "starting_structure": "a calculated one from the Alexandria database"}, "ground_state": {"method": "r²SCAN", "program": "dft", "energy_above_hull_meV_per_atom": 15, "magnetic_order": "none"}, "notes_on_the_results": {"notes": ["By Löwdin's projections, S's p orbital along the axis of Vzz holds 1.09 electrons, and the two across it 1.67 each on average. These counts move charge from anions to cations, so they compare only between sites with like neighbours, and to about 0.03 electron. In our tests such counts followed large changes of a gradient, but not always those of about 10%.", "At Ag1, Ag2 and Se, a coarser mesh of k-points may change the gradient by up to a quarter, or by 0.04 × 10²¹ V/m² where it is small."]}, "run_times": {"this_property": ["r²SCAN single point with electric field gradients, 2 runs (6 atoms): 10 s (1,386 k-points) and 21 s (2,970 k-points) on 16 vCPUs (AMD EPYC).", "r²SCAN single point (6 atoms, 640 k-points): 30 s on 4 vCPUs (AMD EPYC).", "Together these used 10 vCPU-minutes."]}}